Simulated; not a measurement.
{"formula": "In2O3", "crystal": "In2O3", "space_group": "Ia-3", "property": "how much a point defect lowers the lattice thermal conductivity", "of": {"defect": "Si between the atoms", "charge": 4, "unpaired_electrons": 0, "masses_amu": {"Si": 28.1}, "1e20_per_cm3_as_percent_of_the_atoms": 0.13}, "series": ["Defects between the atoms in In2O3, at a charge of +4, as scatterers of heat", "Si between the atoms in In2O3, at each charge, as a scatterer of heat", "Si between the atoms in different crystals, at a charge of +4, as a scatterer of heat"], "method": {"programs": "VASP 6.6.1 for the forces, phono3py 4.13 for three-phonon scattering and the Boltzmann equation, FourPhonon 1.3 for four-phonon scattering, and our own scripts for the sum over the three lowest branches, isotope scattering (by Tamura's formula), relaxations, force constants and T-matrix", "steps": ["The defect's spin and starting structure were taken from a separate search of ours in VASP, among several structures.", "It was relaxed in r²SCAN in supercells of 80 and 160 sites, and from r²SCAN's structure in HSE06 and in PBEsol in 80, each at that method's own lattice constants, in a uniform background charge. Its distances and stretching constants are given for the large supercell in r²SCAN, and for the small one in the other two.", "In each of those, force constants were calculated for the guest and its first neighbours, and for any far-moved or spin-bearing atoms and their neighbours, by moves of ±0.02 Å, with symmetry used for equivalent atoms. In r²SCAN's small supercell that was done for the nearest 19 atoms, out to about the second neighbours, and every method takes the outer ones' part from there. In r²SCAN's large supercell it was also done for 4 atoms at the ends of the bonds beyond those that the strain weakens most, and every method takes their part from there. HSE06 and PBEsol take the change from the small supercell to the large one from r²SCAN. Further out, to about 9 Å, the change in the force constants comes from the defect's strain and the pure crystal's third-order constants.", "Each phonon's rate of scattering is the T-matrix's, which holds to all orders for one defect in an endless crystal (after Mingo and others, 2010). It's averaged over the defect's orientations, multiplied by the concentration, and added to the phonon's other rates. A rate that is given for a frequency is a weighted mean over the phonons within about 12% of it, each scaled to it as the fourth power (or within about 20% and as the square, for the pure crystal's). So near a sharp resonance it can be far from the rate at that very frequency. Mass and bonds interfere, so their separate parts don't add up to the whole. A resonance here is a frequency at which one scattering channel's phase shift rises through an odd multiple of π/2, where that channel scatters as strongly as it can. It may be sharp or very broad, and is counted only if the shift goes on by at least 0.1π before it falls back. The shifts are found with the crystal's spectrum smoothed over about 0.2% of its highest frequency, so a resonance that needs a sharper feature of that spectrum, such as a flat band's edge, isn't counted. In 200 tests on coarser grids of frequencies and wavevectors, 96% gave the same result within 3%. In the others the lowest resonance moved by up to 60%, or was found on only one grid.", "The pure crystal was relaxed in each method, at 0 K and with no thermal expansion. HSE06's was relaxed in r²SCAN with the hybrid's change in the forces and stress added, as found in a supercell of 80 atoms.", "Its harmonic force constants come from moving each atom by ±0.02 Å, in r²SCAN in a supercell of 160 atoms. HSE06's and PBEsol's are those, plus the method's own difference from r²SCAN in 80 atoms. Each supercell has one k-point, away from Γ, and a cutoff of 420 eV. The dipoles' long-range part has VASP's Born charges in PBEsol, and the electronic permittivity in r²SCAN from our DFT code. It's multiplied by 1.06 in HSE06 and 0.88 in PBEsol, as fitted to their distant force constants.", "Its third- and fourth-order constants were fitted to the forces in small, randomly shaken supercells, in r²SCAN and in PBEsol. HSE06 has no fit of its own. It takes r²SCAN's, with the third order multiplied by 1.03, the ratio of the two methods' cubic forces in one shaken supercell.", "The conductivity is the lattice's alone, with three-phonon, four-phonon and natural isotope scattering, and is a mean over directions unless one is named. Relaxation times were summed over a mesh of 343 wavevectors, except in the three lowest branches, which our own script summed over 6,000 distinct ones that crowd towards Γ. There the three- and four-phonon rates are interpolated, with the three-phonon ones near Γ calculated on meshes two and four times as fine. For longer waves than were calculated, both are taken to fall as the square of the frequency. What the full solution of the Boltzmann equation adds to the relaxation times' result was taken from a mesh of 125 wavevectors, and the tunnelling between branches was added."], "known_error": "This method missed our pass mark against measurements at 300 K. For 11 impurities that give few free carriers, r²SCAN's added thermal resistivity is typically off by a factor of 1.6, either way, where the mark was 1.5. The worst three are off by 2.5 to 3, and the conductivity itself typically by 22%. Of 21 pairs of their samples that differ clearly, 15 are in the right order. A twelfth impurity gave no result. No oxide or interstitial is in that check. It's much worse for dopants that give free carriers. For five in Si, 3C-SiC and GaN, the measured added resistivity is typically four times r²SCAN's, and can be far more, probably because the carriers' own scattering is left out. So these values aren't those of a crystal with that many free carriers. The change in the force constants is cut off beyond the nearest atoms, in every method alike. Against r²SCAN's own forces for a frozen sound wave, on ten dopants, that put the bonds' part of the scattering off by about 10% in the middle of the acoustic band, and by a typical factor of 1.5 (2.7 at worst) at the lowest frequencies tested, either way. Against published calculations of 12 defects, r²SCAN's added resistivity is within 40% for nine. For three shallow dopants it's about two to four times smaller than theirs, which we haven't explained."}, "results": {"r²SCAN": {"mean_conductivity_at_300_K_without_free_carriers_W_per_m_K": {"pure": 12.9, "1e17 per cm³": 12.9, "1e18 per cm³": 12.8, "1e19 per cm³": 11.8, "1e20 per cm³": 8.07, "1e21 per cm³": 3.82}, "defects_per_cm3_that_lower_it_by": {"a tenth": 1.3e+19, "half": 2.2e+20}, "with_1e20_defects_per_cm3": {"fall_at_300_K_percent": 37, "added_thermal_resistivity_at_300_K_m_K_per_kW": 46, "conductivity_at_300_K_with_part_of_the_scattering_W_per_m_K": {"the change of the bonds alone, as if the guest had no mass": 8.15}, "other_conductivities_W_per_m_K": {"at 200 K": {"pure": 22.4, "with_defects": 11.3}, "at 400 K": {"pure": 9.29, "with_defects": 6.51}, "at 600 K": {"pure": 6.12, "with_defects": 4.82}, "with boundaries that limit free paths to 20 nm, at 300 K": {"pure": 3.85, "with_defects": 2.89}, "with boundaries that limit free paths to 100 nm, at 300 K": {"pure": 6.41, "with_defects": 4.1}, "with boundaries that limit free paths to 1000 nm, at 300 K": {"pure": 10.1, "with_defects": 6.01}}, "below_which_half_of_the_heat_is_carried_by_relaxation_times_at_300_K": {"frequency_THz": {"pure": 1.6}, "free_path_nm": {"pure": 140}}, "mean_scattering_rates_of_phonons_at_300_K_per_ns": {"0.5 THz": {"by_the_defects": 0.28, "by_their_bonds_alone": 0.28, "in_the_pure_crystal": 4.0}, "1 THz": {"by_the_defects": 5.8, "by_their_bonds_alone": 5.8, "in_the_pure_crystal": 14}, "1.5 THz": {"by_the_defects": 49, "by_their_bonds_alone": 47, "in_the_pure_crystal": 30}, "2 THz": {"by_their_bonds_alone": 110, "in_the_pure_crystal": 52}, "3 THz": {"by_the_defects": 170, "by_their_bonds_alone": 170, "in_the_pure_crystal": 110}, "4 THz": {"in_the_pure_crystal": 190}}}, "lowest_resonance": {"frequency_THz": 2.1}, "the_guest's_neighbours": [{"to": "2 O", "distance_Å": 1.61, "stretching_constant_eV_per_Å2": 27.1}, {"to": "2 O", "distance_Å": 1.65, "stretching_constant_eV_per_Å2": 22.1}], "principal_stiffnesses_against_moving_that_atom_alone_eV_per_Å2": {"Si": [41.8, 46.9, 50.2]}}, "HSE06": {"mean_conductivity_at_300_K_without_free_carriers_W_per_m_K": {"pure": 12.3, "1e17 per cm³": 12.3, "1e18 per cm³": 12.2, "1e19 per cm³": 11.3, "1e20 per cm³": 7.66, "1e21 per cm³": 3.62}, "defects_per_cm3_that_lower_it_by": {"a tenth": 1.3e+19, "half": 2.1e+20}, "with_1e20_defects_per_cm3": {"fall_at_300_K_percent": 38, "added_thermal_resistivity_at_300_K_m_K_per_kW": 49, "conductivity_at_300_K_with_part_of_the_scattering_W_per_m_K": {"the change of the bonds alone, as if the guest had no mass": 7.74}, "other_conductivities_W_per_m_K": {"at 200 K": {"pure": 21.1, "with_defects": 10.6}, "at 400 K": {"pure": 8.93, "with_defects": 6.23}, "at 600 K": {"pure": 5.99, "with_defects": 4.7}, "with boundaries that limit free paths to 20 nm, at 300 K": {"pure": 3.85, "with_defects": 2.89}, "with boundaries that limit free paths to 100 nm, at 300 K": {"pure": 6.29, "with_defects": 4.03}, "with boundaries that limit free paths to 1000 nm, at 300 K": {"pure": 9.77, "with_defects": 5.77}}, "below_which_half_of_the_heat_is_carried_by_relaxation_times_at_300_K": {"frequency_THz": {"pure": 1.6}, "free_path_nm": {"pure": 130}}, "mean_scattering_rates_of_phonons_at_300_K_per_ns": {"0.5 THz": {"in_the_pure_crystal": 4.2}, "1 THz": {"in_the_pure_crystal": 14}, "1.5 THz": {"in_the_pure_crystal": 32}, "2 THz": {"in_the_pure_crystal": 55}, "4 THz": {"in_the_pure_crystal": 210}}}, "lowest_resonance": {"frequency_THz": 2.1}, "the_guest's_neighbours": [{"to": "2 O", "distance_Å": 1.62, "stretching_constant_eV_per_Å2": 27.1}, {"to": "2 O", "distance_Å": 1.64, "stretching_constant_eV_per_Å2": 22.7}], "principal_stiffnesses_against_moving_that_atom_alone_eV_per_Å2": {"Si": [43.7, 48.3, 51.1]}}, "PBEsol": {"mean_conductivity_at_300_K_without_free_carriers_W_per_m_K": {"pure": 12.2, "1e17 per cm³": 12.2, "1e18 per cm³": 12.1, "1e19 per cm³": 11.2, "1e20 per cm³": 7.54, "1e21 per cm³": 3.55}, "defects_per_cm3_that_lower_it_by": {"a tenth": 1.2e+19, "half": 2.1e+20}, "with_1e20_defects_per_cm3": {"fall_at_300_K_percent": 38, "added_thermal_resistivity_at_300_K_m_K_per_kW": 51, "conductivity_at_300_K_with_part_of_the_scattering_W_per_m_K": {"the change of the bonds alone, as if the guest had no mass": 7.61}, "other_conductivities_W_per_m_K": {"at 200 K": {"pure": 21.1, "with_defects": 10.5}, "at 400 K": {"pure": 8.81, "with_defects": 6.09}, "at 600 K": {"pure": 5.85, "with_defects": 4.56}, "with boundaries that limit free paths to 20 nm, at 300 K": {"pure": 3.67, "with_defects": 2.74}, "with boundaries that limit free paths to 100 nm, at 300 K": {"pure": 6.1, "with_defects": 3.86}, "with boundaries that limit free paths to 1000 nm, at 300 K": {"pure": 9.62, "with_defects": 5.62}}, "below_which_half_of_the_heat_is_carried_by_relaxation_times_at_300_K": {"frequency_THz": {"pure": 1.5}, "free_path_nm": {"pure": 130}}, "mean_scattering_rates_of_phonons_at_300_K_per_ns": {"0.5 THz": {"by_the_defects": 0.35, "by_their_bonds_alone": 0.35, "in_the_pure_crystal": 4.2}, "1 THz": {"by_the_defects": 7.7, "by_their_bonds_alone": 7.6, "in_the_pure_crystal": 14}, "1.5 THz": {"by_the_defects": 66, "by_their_bonds_alone": 62, "in_the_pure_crystal": 31}, "4 THz": {"by_the_defects": 150, "by_their_bonds_alone": 150, "in_the_pure_crystal": 190}}}, "lowest_resonance": {"frequency_THz": 2.0}, "the_guest's_neighbours": [{"to": "2 O", "distance_Å": 1.63, "stretching_constant_eV_per_Å2": 24.9}, {"to": "2 O", "distance_Å": 1.66, "stretching_constant_eV_per_Å2": 20.7}], "principal_stiffnesses_against_moving_that_atom_alone_eV_per_Å2": {"Si": [39.2, 43.3, 46.0]}}}, "structure": {"host": {"cell_in_Å": {"r²SCAN": {"a": 10.176}, "HSE06": {"a": 10.151}, "PBEsol": {"a": 10.17}}, "sites_in_r²SCAN": [["In", "8a", 0.0, 0.0, 0.0], ["In", "24d", 0.2838, 0.0, 0.25], ["O", "48e", 0.0954, 0.1402, 0.6321]], "starting_structure": "a measured one from the Crystallography Open Database"}, "the_guest's_place_in_r²SCAN_as_fractions_of_the_cell": [0.048, 0.0, 0.25], "nearby_atoms_in_r²SCAN_in_Å_from_the_guest_with_x_along_a_and_y_in_the_plane_of_a_and_b": [["Si", 0.0, 0.0, 0.0], ["O", 0.92, -0.89, -0.98], ["O", 0.92, 0.89, 0.98], ["O", -0.92, 1.01, -0.92], ["O", -0.92, -1.01, 0.92], ["O", -1.87, 1.4, 1.54], ["In", 2.8, 0.0, 0.0], ["O", -1.87, -1.4, -1.54], ["In", -2.81, 0.0, 0.0], ["In", -0.56, -2.79, -0.4], ["In", -0.56, 2.8, 0.4], ["In", -0.61, -0.13, -2.82], ["In", -0.61, 0.13, 2.82]]}, "notes": {"on all the methods": ["These values are for this defect alone, spread at random, with no clusters or precipitates. The higher concentrations may be far more than the crystal can dissolve.", "A charged defect comes with free carriers or with other defects that balance its charge, and their own scattering is left out, as is any heat that carriers conduct. For a shallow dopant, the free carriers can scatter more than the dopant does.", "The charge's pull on the ions is included only within the supercell. In 16 tests in r²SCAN, carrying it on to 11 Å by Coulomb's law typically raised the added resistivity by about 10% (from −4 to +21%), so it's probably a little low here, unless other charges screen that pull. The rates at the lowest frequencies typically rose by half, and at most nearly threefold, while some others fell. In 56 more tests it moved the lowest resonance by over 10% in about a tenth, and at most by a factor of two.", "Spin–orbit coupling is left out.", "In r²SCAN, the added resistivity at 1e20 per cm³ changes by 3.6% without the finest mesh of wavevectors, by relaxation times, and by 2.7% if the second neighbours' own force constants come from the strain alone.", "The pure crystal's own force constants and scattering rates were calculated once beforehand, in 3,267 core-hours, which the runs below leave out.", "VASP prints its BRMIX warning once in a charged cell's first, rough run, since that starts from neutral atoms' density. That one is harmless."]}, "run_times": ["r²SCAN relaxation in VASP (81 atoms): 1,342 s on 16 vCPUs (Intel Xeon).", "r²SCAN force constants in VASP, 4 runs (81 atoms): 1,902 to 3,144 s each on 16 vCPUs (AMD EPYC, Intel Xeon).", "the change in the force constants, and the supercell's stability, 5 runs: 2 s each on 4 vCPUs (AMD EPYC).", "r²SCAN relaxation in VASP, 2 runs (161 atoms): 1,431 to 1,541 s each on 32 vCPUs (AMD EPYC, Intel Xeon).", "r²SCAN force constants in VASP, 12 runs (161 atoms): 1,500 to 5,403 s each on 32 vCPUs (AMD EPYC, Intel Xeon).", "the T-matrix, and the Boltzmann equation in phono3py, 3 runs: 285 to 387 s each on 16 vCPUs (Intel Xeon).", "the scattering's phase shifts, for any resonances, 3 runs: 83 to 137 s each on 16 vCPUs (AMD EPYC, Intel Xeon).", "HSE06 relaxation in VASP (81 atoms): 1,592 s on 32 vCPUs (AMD EPYC).", "HSE06 force constants in VASP, 10 runs (81 atoms): 1,484 to 3,139 s each on 32 vCPUs (AMD EPYC, Intel Xeon).", "PBEsol relaxation in VASP (81 atoms): 514 s on 16 vCPUs (Intel Xeon).", "PBEsol force constants in VASP, 2 runs (81 atoms): 1,149 to 2,524 s each on 16 vCPUs (Intel Xeon)."]}